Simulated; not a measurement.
{"material": "amorphous SiO₂/largely crystalline HfO₂ with an oxide layer of 50% Ra and 50% Yb", "family": "dipole layers between amorphous silica and largely crystalline hafnia", "design": {"dopant": "Yb", "codopant": "Ra", "share": 50}, "added_cations_1e14_per_cm2": {"Ra": 3.63, "Yb": 3.63}, "method": "Learned potentials made this structure. NEP89 quenched the two films, and PET-MAD relaxed them, and then, with every mass set to 25 u, melted the middle of the stack at 5000 K, held it at 3200 K for 4.5 ps, cooled it to 1400 K in 9 ps and then to 100 K, and relaxed it. r²SCAN in VASP at 420 eV (PAW, Γ point, dipole correction) then relaxed it for up to 12 steps, towards 0.12 eV/Å. Atoms tagged 0 stayed where the potentials put them, and those tagged 2 moved as one body. A threshold shift is the vacuum step of a blank, which is the same stack with a layer of HfO₂, less this stack's. The learned potential is poor for open 4f shells, so it melted Lu in place of Yb, and only the DFT relaxation tells the two apart. There Yb is trivalent, with its 4f electrons held in the core, so their levels are left out of the gap. Our DFT code has no PAW file of Eu, Gd or Yb with 4f in the core, so VASP calculated these cells. The undoped ones are our DFT code's.", "check_against_measurements": "This method missed its check: for six elements, differences between mean shifts were 0.32 V off, where 0.25 was allowed and predicting no change gives 0.44. That supports a large change's direction, and not its size. The other quantities are unchecked. No measured shift was compared for Ra. No measured shift was compared for Yb.", "limits": "There is no silicon channel, gate metal or fixed charge, and the layer was put at the interface by hand. The potentials have no explicit long-range electrostatics. PET-MAD's energies favour large dipoles more than r²SCAN's do, so it probably exaggerates differences between layers. The slab's free faces can set its gap. The melt's height is fixed by an assumed volume for each oxide, which the added thickness mostly repeats.", "note": "This is one small glass. Its step scatters from glass to glass by 0.6 to 1.2 V, depending on the layer, so only the mean of many is a prediction. A state's shares are of its weight inside VASP's PAW spheres, and another division would give other shares.", "zero_of_the_shifts": "The blank only adds HfO₂ to HfO₂, which should shift nothing, yet its vacuum step lies 0.26 ± 0.05 V from that of the stack with no layer, for an unknown cause. So the zero of these shifts is unsure by about that much, and those from the blank were mostly more negative than the measured ones.", "threshold_shift_of_all_cells_V": {"mean": -0.791, "standard_error": 0.085, "cells": 128, "mean_from_the_stack_with_no_layer": -0.526}, "r2SCAN": {"vacuum_step_hafnia_less_silica_eV": -0.837, "slab_gap_eV": 3.985, "highest_filled_state_shares": {"Si": 0.0, "O": 0.85, "Hf": 0.0, "Ra": 0.03, "Yb": 0.12}, "lowest_empty_state_shares": {"Si": 0.04, "O": 0.27, "Hf": 0.47, "Ra": 0.08, "Yb": 0.13}, "threshold_shift_V": -0.707, "largest_force_left_eV_per_angstrom": 0.106, "dopants": {"Ra": {"effective_coordination_number": 5.18, "oxygen_bond_angstrom": 2.763, "share_of_its_oxygens_on_Si": 0.35, "share_of_its_oxygens_on_Hf": 0.78}, "Yb": {"effective_coordination_number": 4.78, "oxygen_bond_angstrom": 2.179, "share_of_its_oxygens_on_Si": 0.53, "share_of_its_oxygens_on_Hf": 0.53}}, "Si_O_Si_bridges": 41, "oxygens_on_one_Si": 14, "O_O_bonds": 0}, "structure_from_the_learned_potentials": {"cell_angstrom": [10.5, 10.5, 29.0], "elements": "Si O Si Si Si O O O O Si O O Si O O O O O Si O O Si O O Si Si O Si O Si O O O O Si O O Si O Si O O O Si Si O Si Si Si O Si O O O Si O O O O O O O O Si O O O O O Si O O Hf O Hf O O O O O O Hf O O O Hf Hf O Hf O O Hf Hf Hf O O Hf O Hf O O Hf Hf Hf O Hf O O O Hf O O Hf Hf Hf O O O O O O Hf O O Hf O O O O O O O O O O Hf O O Hf Hf O O O O Ra Yb O O O O O Ra Ra Yb Ra Yb O O Yb O O O", "tags": "000010011100010000011100110110011101101110000110110000111001101111001000221212122212212122222111211121122122221122122121122111222221111112111111111111111111111111", "positions_angstrom": [[8.664, 9.329, 6.004], [10.185, 8.838, 5.944], [7.684, 6.596, 5.858], [7.259, 2.282, 8.283], [6.604, 0.316, 12.325], [2.057, 10.131, 5.926], [5.978, 1.662, 7.49], [7.73, 7.888, 13.721], [6.16, 1.706, 11.678], [2.769, 2.355, 8.88], [9.453, 3.037, 5.011], [3.985, 9.291, 7.401], [4.941, 5.082, 6.031], [10.054, 10.068, 9.762], [10.035, 4.465, 7.26], [1.264, 8.725, 7.989], [8.048, 9.364, 7.524], [1.68, 3.224, 8.057], [7.469, 8.053, 8.324], [6.976, 1.759, 16.225], [3.616, 7.241, 9.222], [6.147, 1.856, 14.829], [6.226, 5.941, 5.514], [8.746, 0.332, 5.394], [5.23, 4.376, 8.957], [3.776, 6.381, 10.602], [8.416, 2.32, 7.168], [8.424, 10.225, 10.002], [4.12, 3.216, 9.14], [5.539, 1.998, 5.944], [4.389, 0.881, 5.674], [9.669, 9.144, 14.989], [10.442, 7.495, 9.761], [7.817, 1.101, 9.318], [3.386, 0.126, 6.715], [2.265, 1.861, 10.352], [0.438, 4.931, 9.699], [2.026, 5.938, 5.878], [8.087, 10.457, 11.606], [3.464, 9.277, 11.122], [6.71, 3.646, 9.001], [6.88, 1.986, 5.021], [7.811, 8.13, 5.256], [4.512, 8.522, 8.702], [0.859, 4.606, 8.174], [3.35, 0.093, 12.078], [2.813, 1.644, 11.878], [1.22, 8.806, 6.368], [10.149, 6.12, 10.554], [5.11, 5.357, 10.282], [9.922, 4.499, 5.631], [8.8, 5.603, 5.235], [1.813, 5.718, 7.479], [5.887, 7.891, 8.183], [8.64, 7.884, 15.081], [2.749, 5.422, 11.281], [6.903, 0.67, 13.928], [4.932, 5.23, 7.634], [3.539, 5.602, 5.412], [1.942, 9.095, 10.539], [8.6, 5.84, 10.779], [0.9, 5.006, 5.114], [4.512, 9.586, 9.919], [0.692, 8.878, 9.504], [7.771, 8.706, 9.795], [6.448, 5.655, 12.738], [4.967, 3.49, 5.72], [1.839, 7.519, 5.625], [1.617, 1.856, 12.967], [8.409, 1.913, 5.597], [7.998, 6.759, 7.472], [3.024, 1.074, 7.958], [6.274, 5.265, 22.464], [7.386, 3.515, 22.173], [4.797, 0.14, 19.911], [10.107, 0.013, 21.976], [8.827, 1.878, 19.502], [7.716, 1.766, 23.987], [6.238, 7.135, 18.308], [4.908, 1.763, 23.939], [10.106, 3.508, 21.971], [3.61, 0.012, 23.562], [8.663, 8.796, 19.782], [2.138, 0.012, 22.17], [7.387, 0.017, 22.174], [2.105, 1.728, 18.67], [1.022, 1.762, 22.452], [6.132, 5.258, 20.414], [1.024, 8.762, 22.455], [2.466, 8.763, 23.985], [2.465, 1.765, 23.978], [8.862, 3.512, 23.56], [1.024, 5.261, 22.453], [7.329, 8.83, 18.33], [5.778, 8.814, 20.247], [6.039, 10.428, 18.204], [6.275, 8.767, 22.462], [1.734, 9.134, 16.536], [5.846, 7.525, 13.118], [3.399, 7.596, 18.732], [4.858, 0.015, 21.979], [1.814, 8.714, 18.585], [9.854, 0.07, 19.853], [8.861, 0.015, 23.562], [7.718, 5.264, 23.989], [4.928, 6.813, 19.772], [10.16, 1.763, 23.932], [4.908, 5.264, 23.938], [2.136, 7.012, 22.171], [6.272, 1.766, 22.462], [6.291, 3.316, 18.268], [9.848, 3.887, 13.023], [3.61, 7.012, 23.563], [3.608, 3.512, 23.562], [7.261, 1.588, 18.234], [10.105, 7.011, 21.972], [4.908, 8.762, 23.935], [0.466, 7.326, 18.119], [2.465, 5.262, 23.984], [0.78, 1.674, 20.361], [6.181, 1.624, 20.23], [8.864, 7.013, 23.563], [7.718, 8.769, 23.989], [0.853, 3.296, 18.305], [5.07, 3.599, 19.821], [7.782, 8.115, 16.472], [4.857, 7.013, 21.978], [10.16, 5.261, 23.928], [4.857, 3.513, 21.98], [2.137, 3.514, 22.167], [10.16, 8.758, 23.931], [0.252, 6.195, 12.08], [0.792, 8.924, 20.325], [8.737, 10.443, 17.742], [3.677, 2.058, 19.847], [2.574, 2.254, 14.983], [3.97, 5.042, 19.058], [7.386, 7.016, 22.179], [10.095, 3.629, 19.799], [0.059, 10.185, 16.411], [2.906, 2.304, 16.924], [3.23, 10.325, 18.722], [2.173, 4.113, 14.646], [0.724, 5.234, 20.377], [2.049, 5.37, 17.137], [1.403, 4.424, 12.642], [5.739, 9.471, 12.408], [6.361, 3.298, 14.157], [8.935, 5.019, 18.996], [4.001, 7.723, 11.673], [4.941, 7.375, 14.757], [9.562, 1.491, 13.358], [4.33, 9.466, 15.982], [5.648, 3.684, 12.191], [7.229, 5.261, 16.731], [9.838, 6.829, 19.813], [0.806, 1.21, 15.461], [9.206, 6.363, 15.066], [8.726, 5.683, 12.916], [3.711, 2.903, 12.345], [0.712, 0.148, 18.34], [4.533, 1.478, 14.864]]}, "structure_after_r2SCAN": {"cell_angstrom": [10.5, 10.5, 29.0], "elements": "Si O Si Si Si O O O O Si O O Si O O O O O Si O O Si O O Si Si O Si O Si O O O O Si O O Si O Si O O O Si Si O Si Si Si O Si O O O Si O O O O O O O O Si O O O O O Si O O Hf O Hf O O O O O O Hf O O O Hf Hf O Hf O O Hf Hf Hf O O Hf O Hf O O Hf Hf Hf O Hf O O O Hf O O Hf Hf Hf O O O O O O Hf O O Hf O O O O O O O O O O Hf O O Hf Hf O O O O Ra Yb O O O O O Ra Ra Yb Ra Yb O O Yb O O O", "tags": "000010011100010000011100110110011101101110000110110000111001101111001000221212122212212122222111211121122122221122122121122111222221111112111111111111111111111111", "positions_angstrom": [[8.664, 9.329, 6.004], [10.185, 8.838, 5.944], [7.684, 6.596, 5.858], [7.259, 2.282, 8.283], [6.621, 0.349, 12.285], [2.057, 10.131, 5.926], [5.978, 1.662, 7.49], [7.753, 8.005, 13.655], [6.195, 1.754, 11.645], [2.769, 2.356, 8.88], [9.453, 3.037, 5.011], [3.985, 9.291, 7.401], [4.941, 5.082, 6.031], [10.072, 10.074, 9.739], [10.035, 4.465, 7.26], [1.264, 8.725, 7.989], [8.048, 9.364, 7.524], [1.68, 3.224, 8.057], [7.469, 8.053, 8.324], [7.025, 1.765, 16.215], [3.611, 7.247, 9.218], [6.173, 1.852, 14.829], [6.226, 5.941, 5.514], [8.746, 0.332, 5.394], [5.226, 4.38, 8.96], [3.767, 6.397, 10.608], [8.416, 2.32, 7.168], [8.445, 10.23, 9.997], [4.123, 3.215, 9.117], [5.539, 1.998, 5.944], [4.389, 0.881, 5.674], [9.685, 9.205, 14.988], [10.49, 7.504, 9.802], [7.826, 1.092, 9.295], [3.386, 0.126, 6.715], [2.264, 1.877, 10.35], [0.458, 4.938, 9.696], [2.026, 5.938, 5.878], [8.114, 10.485, 11.589], [3.509, 9.314, 11.129], [6.713, 3.657, 8.983], [6.88, 1.986, 5.021], [7.811, 8.13, 5.256], [4.512, 8.522, 8.702], [0.859, 4.606, 8.174], [3.357, 0.136, 12.067], [2.837, 1.691, 11.878], [1.22, 8.806, 6.368], [10.196, 6.122, 10.581], [5.099, 5.372, 10.27], [9.922, 4.499, 5.631], [8.8, 5.603, 5.235], [1.813, 5.718, 7.479], [5.887, 7.891, 8.183], [8.617, 7.973, 15.044], [2.746, 5.445, 11.298], [6.909, 0.683, 13.894], [4.932, 5.23, 7.634], [3.539, 5.602, 5.412], [1.979, 9.131, 10.534], [8.648, 5.831, 10.802], [0.9, 5.006, 5.114], [4.525, 9.609, 9.894], [0.721, 8.89, 9.517], [7.786, 8.708, 9.788], [6.505, 5.695, 12.706], [4.967, 3.49, 5.72], [1.839, 7.519, 5.625], [1.661, 1.938, 12.976], [8.409, 1.913, 5.597], [7.998, 6.759, 7.472], [3.024, 1.074, 7.958], [6.262, 5.269, 22.437], [7.374, 3.519, 22.146], [4.828, 0.159, 19.897], [10.095, 0.017, 21.949], [8.851, 1.876, 19.49], [7.704, 1.77, 23.96], [6.278, 7.143, 18.3], [4.896, 1.767, 23.912], [10.094, 3.512, 21.945], [3.598, 0.016, 23.536], [8.678, 8.781, 19.739], [2.126, 0.016, 22.144], [7.375, 0.021, 22.147], [2.122, 1.714, 18.687], [1.01, 1.766, 22.426], [6.131, 5.264, 20.412], [1.012, 8.766, 22.428], [2.454, 8.767, 23.958], [2.453, 1.769, 23.952], [8.85, 3.516, 23.534], [1.012, 5.265, 22.427], [7.346, 8.845, 18.292], [5.773, 8.824, 20.245], [6.065, 10.446, 18.207], [6.263, 8.771, 22.435], [1.782, 9.146, 16.548], [5.91, 7.568, 13.044], [3.42, 7.595, 18.701], [4.846, 0.019, 21.952], [1.84, 8.714, 18.584], [9.867, 0.058, 19.829], [8.849, 0.019, 23.535], [7.706, 5.268, 23.963], [4.954, 6.814, 19.728], [10.148, 1.767, 23.905], [4.896, 5.268, 23.911], [2.124, 7.016, 22.145], [6.26, 1.77, 22.436], [6.311, 3.322, 18.246], [9.895, 3.922, 13.155], [3.598, 7.016, 23.537], [3.596, 3.516, 23.536], [7.28, 1.607, 18.224], [10.093, 7.015, 21.945], [4.896, 8.766, 23.908], [0.457, 7.378, 18.115], [2.453, 5.266, 23.957], [0.796, 1.663, 20.36], [6.203, 1.641, 20.224], [8.852, 7.017, 23.536], [7.706, 8.773, 23.962], [0.844, 3.247, 18.307], [5.097, 3.62, 19.786], [7.727, 8.201, 16.412], [4.845, 7.017, 21.952], [10.148, 5.265, 23.902], [4.845, 3.517, 21.953], [2.125, 3.518, 22.14], [10.148, 8.762, 23.904], [0.292, 6.186, 12.107], [0.808, 8.934, 20.32], [8.76, 10.447, 17.762], [3.713, 2.076, 19.819], [2.609, 2.23, 15.039], [4.022, 5.058, 19.026], [7.374, 7.02, 22.152], [10.103, 3.623, 19.78], [0.122, 10.176, 16.423], [2.926, 2.304, 16.96], [3.236, 10.325, 18.775], [2.251, 4.084, 14.696], [0.731, 5.228, 20.36], [2.019, 5.339, 17.204], [1.437, 4.411, 12.725], [5.738, 9.508, 12.295], [6.379, 3.309, 14.168], [8.975, 5.006, 18.967], [4.023, 7.741, 11.656], [5.029, 7.428, 14.674], [9.595, 1.418, 13.388], [4.405, 9.429, 16.074], [5.69, 3.721, 12.21], [7.174, 5.257, 16.605], [9.848, 6.808, 19.784], [0.857, 1.189, 15.472], [9.175, 6.45, 15.033], [8.78, 5.688, 12.956], [3.763, 2.945, 12.277], [0.732, 0.144, 18.342], [4.561, 1.484, 14.898]]}, "run_times": ["melt and quench of 2 cells with the learned potential PET-MAD, 64 runs (162 atoms): 2,057 to 6,083 s each on 4 vCPUs (AMD EPYC, Intel Xeon).", "r²SCAN relaxation in VASP, 128 runs (162 atoms): 1,213 to 7,098 s each on 16 vCPUs (AMD EPYC, Intel Xeon).", "HSE06 single point in VASP, 4 runs (162 atoms): 1,849 to 2,240 s each on 16 vCPUs (AMD EPYC, Intel Xeon)."]}